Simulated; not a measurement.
{"formula": "BaMg2Ir2", "space_group": "I4/mmm", "property": "optical response and colour of a metal", "method": {"name": "r²SCAN", "program": "dft", "known_error": "In our tests on 21 metals, its reflectance near 633 nm missed the measured one by 4 percentage points in the median, but by 19 to 28 in copper, TiN and AuAl₂, and in an earlier test by 38 in VN."}, "notes": ["The spectrum is that of independent particles, without local fields or spin–orbit coupling. The free electrons' damping isn't calculated, but taken as 0.1 eV. The transitions between bands are smeared by 0.1 eV, and their lifetimes, which would smooth peaks and dips, are left out.", "A reflectance is a flat surface's at normal incidence, and the colour is that of its mirror reflection in daylight. They and ε are means over polarisations. The film is free-standing and has that mean ε, and the sunlight is AM1.5G. The sphere is far smaller than the wavelength, and a value for a range is a mean over photon energy. The dip is the lowest clear local minimum from 390 to 750 nm, and its place is only rough.", "The lowest plasmon is taken as the first energy at which ε₁ rises through zero with an ε₂ under 2, or under 5 if that zero is sharp. The strongest peak of energy loss can lie far higher. Over 8 eV ε₁ often grazes zero, so the plasmon can be many eV wide, and another zero could have counted. Its energy hasn't been tested against measurement."], "values": {"unscreened_plasma_energy_of_free_electrons_eV": 1.73, "least_unscreened_plasma_energy_over_polarisations_eV": 1.15, "polarisation_of_plasmon_and_onset": "along c", "lowest_plasmon_eV": 10.47, "interband_onset_eV": null, "reflectance_percent": {"450 nm": 53, "550 nm": 57, "633 nm": 54, "650 nm": 54}, "permittivity_at_633_nm": {"ε1": 8.7, "ε2": 24}, "dip_in_reflectance": {"wavelength_nm": 460, "reflectance_percent": 53}, "interband_ε2": {"0.5 eV": 40, "0.75 eV": 35, "1 eV": 27, "1.25 eV": 19, "1.5 eV": 17, "2 eV": 24, "3 eV": 17, "5 eV": 4.8}, "colour_CIELAB": {"L*": 79, "a*": -2, "b*": 2, "C*": 3}, "sunlight_absorbed_by_an_opaque_piece_percent": 46, "daylight_through_a_10_nm_film_percent": 19, "width_of_hyperbolic_range_eV": 0.0, "absorption_of_a_small_sphere_in_water_um2_per_um3": {"400 to 700 nm": 12, "700 to 1350 nm": 3.3}, "mean_interband_ε2_from_800_to_2500_nm": 27}, "structure": {"cell": {"a": 4.478, "c": 11.041}, "sites": [["Ba", "2a", 0, 0, 0], ["Mg", "4d", 0, 0.5, 0.25], ["Ir", "4e", 0, 0, 0.3893]], "relaxed_in": "r²SCAN", "starting_structure": "a calculated one from the Open Quantum Materials Database"}, "ground_state": {"method": "r²SCAN", "program": "dft", "energy_above_hull_meV_per_atom": 72, "magnetic_order": "none"}, "notes_on_the_results": {"notes": ["The free electrons' plasma energy is 1.73 eV (1.2 across c and 2.5 along c). The plasmon is given for light polarised along c, where the crystal conducts best. That polarisation's ε₁ first rises through zero at 0.25 eV, but with an ε₂ of 142 that is too damped to count as a plasmon. The lowest zero that is sharp, or has little loss, is the plasmon at 10.47 eV.", "Up to 8 eV, the mean ε₂ of the transitions between bands has a local peak of 25 at 2.1 eV. For light polarised along c, the ε₂ of the transitions between bands is already over 1 at 0.3 eV, the lowest energy that is looked at, so no onset is given. A clear window, in which it stays under 1 just above the plasmon, is looked for only where the plasmon lies under 5 eV.", "At 633 nm, by axis, ε is 15 + 23i across c and −3.2 + 25i along c. Depending on the polarisation, it reflects 51% across c and 59% along c, a contrast of 8 points.", "The absorption of a small sphere of it in water has no strong, clear peak between 0.5 and 5 eV, but rises to 108 μm² per μm³ by 5 eV. The sphere's plasmon needs ε₁ near −3.5 and a small ε₂.", "From 0.77 eV to 3.05 eV, ε₁ is negative for one polarisation and positive for another, and that is the widest of several such stretches. But to count as hyperbolic it has to be larger in size than ε₂ in both, and no such range is 0.05 eV wide. Within that stretch it comes nearest at 1.24 eV, where ε is 19 + 11i across c and −16 + 35i along c.", "The remaining notes are on the crystal's structure and ground state.", "Spin–orbit coupling takes the ground state's density of states at the Fermi level from 0.16 to 0.20 per eV per atom."]}, "run_times": {"this_property": ["r²SCAN single point with independent-particle optics (5 atoms, 512 k-points, 80 bands, k·p interpolation between the k-points): 47 s on 4 vCPUs (AMD EPYC)."]}}